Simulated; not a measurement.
{"material": "amorphous SiO₂/largely crystalline HfO₂ with an oxide layer of 75% Lu and 25% P", "family": "dipole layers between amorphous silica and largely crystalline hafnia", "design": {"dopant": "Lu", "codopant": "P", "share": 25}, "added_cations_1e14_per_cm2": {"Lu": 5.44, "P": 1.81}, "method": "Learned potentials made this structure. NEP89 quenched the two films, and PET-MAD relaxed them, and then, with every mass set to 25 u, melted the middle of the stack at 5000 K, held it at 3200 K for 4.5 ps, cooled it to 1400 K in 9 ps and then to 100 K, and relaxed it. r²SCAN at 500 eV (PAW, Γ point, dipole correction) then relaxed it for up to 12 steps, towards 0.12 eV/Å. Atoms tagged 0 stayed where the potentials put them, and those tagged 2 moved as one body. The undoped stacks' and crystalline oxides' values were calculated beforehand in the DFT code, with the same PAW files. A threshold shift is the vacuum step of a blank, which is the same stack with a layer of HfO₂, less this stack's. In trials with P alone, no chain of bonds joined the silica to the hafnia in 3 of 16 cells. The shift of such a cell is that of two separate faces with the oxide between them, and not of a bonded gate stack.", "check_against_measurements": "This method missed its check: for six elements, differences between mean shifts were 0.32 V off, where 0.25 was allowed and predicting no change gives 0.44. That supports a large change's direction, and not its size. The other quantities are unchecked. No measured shift was compared for Lu. No measured shift was compared for P.", "limits": "There is no silicon channel, gate metal or fixed charge, and the layer was put at the interface by hand. The potentials have no explicit long-range electrostatics. PET-MAD's energies favour large dipoles more than r²SCAN's do, so it probably exaggerates differences between layers. The slab's free faces can set its gap. The melt's height is fixed by an assumed volume for each oxide, which the added thickness mostly repeats.", "note": "This is one small glass. Its step scatters from glass to glass by 0.6 to 1.2 V, depending on the layer, so only the mean of many is a prediction. A state's shares are as the DFT code divides it among the atoms, and another division would give other shares.", "zero_of_the_shifts": "The blank only adds HfO₂ to HfO₂, which should shift nothing, yet its vacuum step lies 0.26 ± 0.05 V from that of the stack with no layer, for an unknown cause. So the zero of these shifts is unsure by about that much, and those from the blank were mostly more negative than the measured ones.", "threshold_shift_of_all_cells_V": {"mean": -0.301, "standard_error": 0.088, "cells": 125, "mean_from_the_stack_with_no_layer": -0.046}, "r2SCAN": {"vacuum_step_hafnia_less_silica_eV": -1.277, "slab_gap_eV": 4.51, "highest_filled_state_shares": {"Si": 0.0, "O": 0.95, "Hf": 0.05, "P": 0.0, "Lu": 0.0}, "lowest_empty_state_shares": {"Si": 0.0, "O": 0.42, "Hf": 0.57, "P": 0.0, "Lu": 0.01}, "threshold_shift_V": 0.029, "largest_force_left_eV_per_angstrom": 0.088, "dopants": {"Lu": {"effective_coordination_number": 5.35, "oxygen_bond_angstrom": 2.218, "share_of_its_oxygens_on_Si": 0.56, "share_of_its_oxygens_on_Hf": 0.41}, "P": {"effective_coordination_number": 3.97, "oxygen_bond_angstrom": 1.542, "share_of_its_oxygens_on_Si": 0.0, "share_of_its_oxygens_on_Hf": 0.5}}, "Si_O_Si_bridges": 42, "oxygens_on_one_Si": 12, "O_O_bonds": 0}, "structure_from_the_learned_potentials": {"cell_angstrom": [10.5, 10.5, 29.0], "elements": "Si O O O O O O Si O Si O O Si O Si Si O O O O O O O Si O Si Si Si O Si O O Si O Si O O O Si Si O O O O O O Si Si O O O O O O Si Si O O O O O Si Si O O O O Si O Si O Si Hf O O Hf O O Hf Hf Hf O O Hf O O Hf O O O O O O Hf Hf O O Hf O O O O O O O O Hf O O Hf O O Hf Hf O O Hf O O O O O O Hf O Hf O O O Hf O O O Hf Hf Hf Hf O O O O O Hf Hf P Lu O P O O Lu Lu O Lu O O O O O O Lu O O O O Lu", "tags": "1110101010101110100110010101011000111110100101100001110011010011010000012111122211122211212122121112111211122212212212112221211112122121212122221111111111111111111111", "positions_angstrom": [[7.378, 4.494, 12.0], [1.832, 1.151, 11.927], [2.701, 3.687, 16.19], [4.388, 4.452, 6.044], [1.688, 8.892, 11.29], [7.135, 4.186, 5.976], [2.723, 5.282, 13.903], [8.097, 5.47, 6.352], [7.497, 3.006, 12.672], [2.338, 1.19, 5.788], [6.287, 1.219, 9.807], [5.652, 2.505, 7.421], [5.657, 7.812, 9.622], [6.842, 6.703, 9.853], [9.525, 6.66, 13.013], [0.326, 8.301, 8.413], [10.066, 10.299, 11.868], [5.387, 7.601, 8.021], [7.51, 8.94, 6.955], [6.789, 0.518, 12.315], [7.451, 1.476, 14.878], [2.685, 3.723, 7.756], [7.8, 0.941, 7.545], [2.076, 6.406, 12.922], [9.202, 10.196, 5.399], [5.901, 0.105, 10.967], [0.176, 9.542, 5.73], [2.544, 7.705, 10.414], [9.549, 5.746, 5.651], [2.478, 2.274, 10.884], [0.507, 6.146, 13.523], [5.148, 8.707, 5.759], [6.307, 1.23, 8.193], [0.181, 9.492, 7.345], [0.008, 8.933, 11.17], [5.943, 5.066, 12.4], [9.944, 8.772, 9.653], [4.163, 7.686, 10.333], [7.287, 5.305, 9.11], [5.132, 10.328, 6.016], [8.837, 7.601, 14.135], [1.743, 5.409, 5.816], [5.978, 4.854, 8.257], [2.122, 6.357, 11.278], [0.517, 6.892, 7.623], [3.39, 1.763, 9.577], [6.775, 1.735, 13.384], [0.481, 6.482, 6.049], [0.49, 7.967, 5.263], [2.345, 2.781, 5.33], [3.814, 0.568, 5.47], [6.294, 9.173, 10.246], [1.889, 8.102, 9.011], [9.861, 7.6, 11.775], [2.765, 4.144, 6.186], [6.256, 7.944, 6.691], [7.688, 4.384, 10.387], [4.578, 8.654, 17.498], [8.501, 5.274, 7.927], [4.426, 10.488, 11.547], [6.557, 0.323, 5.353], [7.849, 10.387, 6.284], [0.519, 0.723, 12.841], [0.36, 7.656, 15.831], [1.267, 0.123, 5.158], [1.257, 2.678, 9.774], [5.297, 0.058, 7.641], [2.272, 2.344, 8.501], [1.971, 1.234, 7.371], [5.749, 4.013, 6.867], [7.004, 6.656, 6.072], [9.359, 8.269, 15.55], [10.063, 2.174, 23.406], [4.7, 0.431, 19.589], [7.232, 3.906, 19.961], [0.513, 5.615, 19.706], [9.981, 3.8, 19.845], [3.665, 3.923, 23.833], [2.222, 7.422, 22.311], [4.813, 5.672, 23.399], [6.081, 2.736, 16.114], [7.2, 7.336, 20.194], [4.648, 7.534, 19.863], [10.061, 5.674, 23.415], [6.063, 5.672, 21.814], [6.105, 0.421, 23.781], [0.586, 2.043, 19.762], [1.875, 9.013, 18.082], [8.913, 7.425, 23.842], [4.356, 5.7, 18.169], [8.916, 0.43, 23.841], [1.846, 0.446, 20.182], [8.914, 3.922, 23.837], [4.812, 9.169, 23.405], [0.659, 9.218, 19.719], [0.812, 9.167, 21.83], [7.066, 1.869, 17.981], [8.504, 3.871, 18.367], [5.313, 2.172, 14.042], [0.856, 3.925, 23.779], [9.992, 7.403, 19.967], [10.187, 1.85, 13.567], [2.021, 3.973, 20.145], [3.34, 9.17, 22.017], [7.006, 5.833, 18.091], [9.535, 5.633, 18.208], [3.317, 4.015, 18.488], [8.592, 2.175, 22.017], [0.856, 0.424, 23.78], [7.478, 7.424, 22.308], [1.274, 10.213, 13.888], [3.664, 7.422, 23.832], [10.063, 9.173, 23.417], [5.783, 5.716, 19.711], [8.591, 9.176, 22.03], [3.337, 5.672, 22.016], [8.437, 0.333, 18.643], [0.819, 2.173, 21.824], [4.692, 3.895, 19.976], [7.181, 0.498, 20.222], [0.811, 5.677, 21.828], [3.343, 2.171, 22.023], [6.106, 3.929, 23.78], [5.743, 2.112, 19.593], [3.665, 0.42, 23.836], [5.722, 9.273, 19.73], [9.584, 1.985, 17.962], [3.026, 7.327, 16.238], [1.814, 5.677, 18.047], [7.479, 0.425, 22.313], [1.966, 7.381, 20.156], [8.59, 5.675, 22.027], [6.104, 7.418, 23.776], [8.481, 7.474, 18.593], [7.476, 3.925, 22.308], [3.119, 7.386, 18.478], [4.811, 2.172, 23.412], [9.857, 0.445, 20.064], [6.065, 2.178, 21.829], [4.737, 2.708, 17.712], [0.855, 7.424, 23.789], [6.066, 9.168, 21.823], [2.227, 3.922, 22.307], [2.228, 0.421, 22.309], [4.271, 8.293, 16.021], [3.149, 9.756, 12.993], [8.277, 7.553, 16.513], [1.496, 2.79, 16.526], [0.276, 3.641, 16.103], [5.42, 7.582, 15.356], [1.42, 9.564, 16.007], [1.509, 5.733, 15.748], [1.304, 1.378, 15.98], [6.775, 5.974, 15.987], [2.745, 7.768, 13.387], [5.415, 4.442, 15.414], [3.233, 3.316, 11.795], [3.691, 9.521, 15.269], [7.787, 3.852, 16.382], [9.677, 9.216, 18.261], [4.403, 4.067, 13.354], [7.158, 9.214, 18.355], [8.569, 5.42, 12.683], [9.604, 9.893, 15.638], [1.713, 2.594, 18.061], [9.481, 1.71, 15.491]]}, "structure_after_r2SCAN": {"cell_angstrom": [10.5, 10.5, 29.0], "elements": "Si O O O O O O Si O Si O O Si O Si Si O O O O O O O Si O Si Si Si O Si O O Si O Si O O O Si Si O O O O O O Si Si O O O O O O Si Si O O O O O Si Si O O O O Si O Si O Si Hf O O Hf O O Hf Hf Hf O O Hf O O Hf O O O O O O Hf Hf O O Hf O O O O O O O O Hf O O Hf O O Hf Hf O O Hf O O O O O O Hf O Hf O O O Hf O O O Hf Hf Hf Hf O O O O O Hf Hf P Lu O P O O Lu Lu O Lu O O O O O O Lu O O O O Lu", "tags": "1110101010101110100110010101011000111110100101100001110011010011010000012111122211122211212122121112111211122212212212112221211112122121212122221111111111111111111111", "positions_angstrom": [[7.441, 4.379, 11.976], [1.84, 0.958, 11.778], [2.888, 3.554, 15.99], [4.388, 4.452, 6.044], [1.649, 8.735, 11.276], [7.135, 4.186, 5.976], [2.768, 5.155, 13.78], [8.097, 5.47, 6.352], [7.574, 2.873, 12.596], [2.338, 1.19, 5.788], [6.33, 1.213, 9.802], [5.652, 2.505, 7.421], [5.666, 7.782, 9.613], [6.835, 6.662, 9.862], [9.591, 6.546, 12.9], [0.326, 8.301, 8.413], [10.042, 10.117, 11.924], [5.387, 7.601, 8.021], [7.51, 8.94, 6.955], [6.872, 0.379, 12.261], [7.573, 1.322, 14.786], [2.685, 3.723, 7.756], [7.8, 0.941, 7.545], [2.168, 6.27, 12.766], [9.202, 10.196, 5.399], [5.958, 0.062, 10.916], [0.176, 9.542, 5.73], [2.546, 7.623, 10.348], [9.549, 5.746, 5.651], [2.511, 2.16, 10.856], [0.594, 6.09, 13.387], [5.148, 8.707, 5.759], [6.307, 1.23, 8.193], [0.181, 9.492, 7.345], [-0.021, 8.798, 11.14], [6.01, 4.946, 12.391], [9.92, 8.789, 9.619], [4.168, 7.673, 10.318], [7.298, 5.28, 9.109], [5.132, 10.328, 6.016], [8.956, 7.583, 13.968], [1.743, 5.409, 5.816], [5.978, 4.854, 8.257], [2.151, 6.215, 11.122], [0.517, 6.892, 7.623], [3.422, 1.741, 9.525], [6.873, 1.594, 13.318], [0.481, 6.482, 6.049], [0.49, 7.967, 5.263], [2.345, 2.781, 5.33], [3.814, 0.568, 5.47], [6.33, 9.136, 10.2], [1.906, 8.128, 8.971], [9.84, 7.386, 11.569], [2.765, 4.144, 6.186], [6.256, 7.944, 6.691], [7.738, 4.341, 10.362], [4.712, 8.542, 17.311], [8.501, 5.274, 7.927], [4.475, 10.507, 11.471], [6.557, 0.323, 5.353], [7.849, 10.387, 6.284], [0.577, 0.577, 12.769], [0.465, 7.587, 15.683], [1.267, 0.123, 5.158], [1.287, 2.657, 9.79], [5.297, 0.058, 7.641], [2.272, 2.344, 8.501], [1.971, 1.234, 7.371], [5.749, 4.013, 6.867], [7.004, 6.656, 6.072], [9.473, 8.222, 15.397], [10.152, 2.076, 23.211], [4.812, 0.326, 19.385], [7.339, 3.834, 19.792], [0.628, 5.515, 19.511], [10.079, 3.698, 19.648], [3.754, 3.825, 23.638], [2.311, 7.324, 22.116], [4.902, 5.573, 23.204], [6.219, 2.608, 15.998], [7.304, 7.225, 19.99], [4.758, 7.441, 19.681], [10.15, 5.575, 23.22], [6.152, 5.574, 21.619], [6.194, 0.323, 23.585], [0.69, 1.942, 19.562], [2.014, 8.915, 17.93], [9.002, 7.327, 23.646], [4.471, 5.592, 18.012], [9.005, 0.332, 23.646], [1.947, 0.357, 19.981], [9.003, 3.824, 23.641], [4.9, 9.071, 23.21], [0.771, 9.113, 19.533], [0.901, 9.069, 21.634], [7.211, 1.814, 17.832], [8.613, 3.795, 18.198], [5.422, 2.035, 13.996], [0.945, 3.827, 23.584], [10.096, 7.297, 19.788], [10.312, 1.759, 13.475], [2.119, 3.876, 19.956], [3.429, 9.072, 21.822], [7.139, 5.681, 17.879], [9.668, 5.542, 18.008], [3.45, 3.907, 18.319], [8.681, 2.077, 21.822], [0.945, 0.326, 23.584], [7.567, 7.326, 22.113], [1.379, 10.079, 13.79], [3.753, 7.324, 23.637], [10.152, 9.075, 23.222], [5.904, 5.61, 19.514], [8.68, 9.078, 21.835], [3.426, 5.574, 21.821], [8.561, 0.231, 18.457], [0.908, 2.074, 21.629], [4.797, 3.788, 19.813], [7.288, 0.4, 20.027], [0.9, 5.578, 21.633], [3.432, 2.073, 21.828], [6.194, 3.83, 23.585], [5.849, 2.001, 19.427], [3.754, 0.322, 23.641], [5.837, 9.171, 19.529], [9.733, 1.868, 17.771], [3.153, 7.209, 16.062], [1.934, 5.579, 17.859], [7.568, 0.327, 22.118], [2.071, 7.267, 19.966], [8.679, 5.577, 21.832], [6.193, 7.32, 23.58], [8.602, 7.372, 18.411], [7.565, 3.827, 22.113], [3.244, 7.283, 18.304], [4.9, 2.074, 23.217], [9.956, 0.348, 19.883], [6.154, 2.08, 21.634], [4.862, 2.58, 17.566], [0.944, 7.326, 23.594], [6.155, 9.07, 21.628], [2.316, 3.823, 22.112], [2.317, 0.323, 22.114], [4.399, 8.164, 15.84], [3.222, 9.619, 12.852], [8.394, 7.469, 16.338], [1.669, 2.693, 16.336], [0.459, 3.565, 15.921], [5.552, 7.45, 15.184], [1.537, 9.494, 15.886], [1.586, 5.653, 15.603], [1.454, 1.283, 15.814], [6.956, 5.847, 15.75], [2.94, 7.595, 13.179], [5.551, 4.327, 15.335], [3.262, 3.14, 11.837], [3.818, 9.393, 15.092], [7.99, 3.701, 16.164], [9.804, 9.108, 18.088], [4.467, 3.928, 13.353], [7.286, 9.118, 18.169], [8.621, 5.277, 12.728], [9.715, 9.838, 15.523], [1.839, 2.52, 17.876], [9.578, 1.711, 15.399]]}, "run_times": ["melt and quench of 2 cells with the learned potential PET-MAD, 64 runs (166 atoms): 4,031 to 7,036 s each on 4 vCPUs (AMD EPYC).", "r²SCAN relaxation, 126 runs (166 atoms): 109 to 1,159 s each on 16 vCPUs (AMD EPYC, Intel Xeon).", "HSE06 single point, 4 runs (166 atoms): 487 to 1,197 s each on 16 vCPUs (AMD EPYC, Intel Xeon)."]}